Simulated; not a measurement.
{"formula": "Ni2InSbO6", "space_group": "R3", "property": "surface energy and band edges", "of": {"face": "(1 0 -1 7)", "terminations": ["O, with Ni (out of NiInO) at 0.36 Å, O at 0.54 Å and NiO at 1.22 Å beneath it as cut", "O, with InO (out of NiInO) at 0.45 Å and SbO at 1.24 Å beneath it as cut"]}, "method": {"name": "r²SCAN+U (U = 2.4 eV on Ni) on a slab", "program": "dft"}, "notes": ["The cut isn't flat, but goes round some atoms.", "The cut breaks 11.6 Ni–O (2.06 to 2.14 Å), 9.9 In–O (2.10 to 2.26 Å) and 1.7 Sb–O (2.03 Å) bonds per nm², for the two new faces together.", "The slab's two sides differ, so its energy and stress are their means, and any pair of numbers is in the order of the terminations.", "With a U, the d or f electrons at a face may have several states, and no other was sought.", "The slab is bare and stoichiometric. A learned potential (PET-OMat) chose its cut.", "The values leave out spin–orbit coupling.", "The remaining notes are on the crystal's structure and ground state.", "In our tests on oxides of divalent Mn or Ni, the gap in r²SCAN with a U was mostly too narrow, by up to 1.8 eV.", "r²SCAN+U can choose the wrong magnetic order, or give one to a crystal that really has none."], "caution": "Some of these results are doubtful; see the notes after them.", "structure": {"cell": {"a": 5.228, "c": 14.066}, "sites": [["Ni", "3a", 0, 0, 0], ["Ni", "3a", 0, 0, 0.4946], ["In", "3a", 0, 0, 0.2064], ["Sb", "3a", 0, 0, 0.6972], ["O", "9b", 0.0137, 0.7162, 0.6015], ["O", "9b", 0.0254, 0.3469, 0.7625]], "relaxed_in": "r²SCAN+U (U = 2.4 eV on Ni)", "starting_structure": "a calculated one from the Materials Project", "slab": {"atoms": 90, "thickness_A": 16.5, "surface_cell": {"a": 5.23, "b": 11.85, "gamma": 102.7}}}, "values": {"mean_surface_energy_J_per_m2": null, "ionisation_energy_eV": null, "electron_affinity_eV": null}, "ground_state": {"method": "r²SCAN+U", "program": "dft", "energy_above_hull_meV_per_atom": 3, "magnetic_order": "ferrimagnetic"}, "notes_on_the_results": {"notes": ["As cut, the slab has an electric field inside, from a polar cut or from charge that passes between its sides, and it wasn't relaxed. Another termination of this face needn't have one. Such a field tilts a slab's levels, and makes its energy depend on its thickness. So its figures are unreliable, and none is given as a value.", "The remaining notes are on the crystal's structure and ground state.", "Its opposed Ni moments are equal, as in an antiferromagnet, and it counts as ferrimagnetic only because no symmetry relates their sites."], "on_the_method": {"known_error": "None applies, since it gives no value."}}, "run_times": {"this_property": ["The learned potential PET-OMat, first guess at the structure, which DFT may not use (10 atoms): 8 s on 4 vCPUs (Intel Xeon).", "The learned potential PET-OMat, screening and relaxations of candidate slabs, 6 runs (at most 96 atoms): from 41 s (1 face) to 3.6 min (14 faces) on 16 vCPUs (AMD EPYC), summing to 11 min.", "r²SCAN+U single point, 26 runs (spin-polarised): from 18 s (10 atoms, 312 k-points) to 27 min (90 atoms, 55 k-points, cell with vacuum) on 16 vCPUs (AMD EPYC), summing to 2.2 h.", "r²SCAN+U single point, 6 runs (10 atoms, spin-polarised): from 27 s (112 k-points) to 33 s (132 k-points) on 4 vCPUs (AMD EPYC), summing to 3.0 min.", "r²SCAN+U relaxation in a fixed cell, 2 runs (spin-polarised, cell with vacuum): 63 s (40 atoms, 9 k-points, 6 steps) and 2.1 min (60 atoms, 12 k-points, 5 steps) on 16 vCPUs (AMD EPYC).", "r²SCAN+U single point with band energies (60 atoms, 24 k-points, bands at 29 k-points, spin-polarised, cell with vacuum): 4.5 min on 16 vCPUs (AMD EPYC).", "r²SCAN+U single point with band energies (10 atoms, 4×4×4 k-mesh, bands at 1 k-point, spin-polarised): 10 s on 4 vCPUs (AMD EPYC).", "HSE06 single point with band energies (10 atoms, 4×4×4 k-mesh, bands at 2 k-points, spin-polarised): 43 s on 16 vCPUs (Intel Xeon).", "HSE06 single point (40 atoms, 9 k-points, spin-polarised, cell with vacuum): 2.8 min on 16 vCPUs (AMD EPYC).", "Together these used 41 vCPU-hours.", "These runs were for 7 cuts of its faces together."]}}